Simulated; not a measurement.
{"formula": "AgCuCo2F8", "space_group": "Cmmm", "property": "magnetic ground state among collinear orders", "method": {"name": "r²SCAN+U (U = 2.3 eV on Co)", "program": "dft", "known_error": "On oxides and halides with a U in our tests, it told rightly whether a magnet has a net moment or is an antiferromagnet in 158 of 184, missed measured ordered moments by 0.3 μB on average, and gave an order to 10 of 11 that really have none. Its competing phases and elements may have used one too. Put on one zero, their energies agreed within 0.13 meV per atom in nine of ten, but about one magnetic run in fifty ended in another state."}, "notes": ["The moments are spins alone, and a site's is that within a sphere whose radius is about 0.4 of its atom's shortest bond.", "A label such as F3 counts that element's sites, in the structure's order.", "The polarisation is averaged over about 0.1 eV."], "caution": "Some of these results are doubtful; see the notes after them.", "structure": {"cell": {"a": 6.662, "b": 6.774, "c": 6.531}, "sites": [["Ag", "2a", 0, 0, 0], ["Cu", "2d", 0, 0, 0.5], ["Co", "4l", 0, 0.5, 0.2595], ["F", "4i", 0, 0.3204, 0], ["F", "4j", 0, 0.3066, 0.5], ["F", "8o", 0.2002, 0, 0.2867]], "relaxed_in": "r²SCAN+U (U = 2.3 eV on Co)", "starting_structure": "a calculated one from the Alexandria database"}, "values": {"magnetic_order": "ferrimagnetic", "kind_of_order_is_decided_in_this_method": true, "net_moment_μB_per_formula_unit": 4.0, "magnetisation_T": 0.32, "site_moments_μB": {"Ag": -0.38, "Cu": -0.93, "Co": 2.59, "F3": -0.06}, "spin_polarisation_at_fermi_level_percent": 100, "whole_band_gap_of_the_insulating_spin_eV": 3.68, "list_of_orders": [{"order": "the ground state's order (spins opposed in none of the Co–Co pairs at 3.14 Å, none of the Ag–Cu pairs at 3.29 Å, all of the Co–Cu pairs at 3.67 Å and all at 3.73 Å)", "energy_meV_per_magnetic_atom": -30}, {"order": "spins opposed in all of the Co–Co pairs at 3.14 Å, none of the Ag–Cu pairs at 3.29 Å, half of the Co–Cu pairs at 3.67 Å and half at 3.73 Å", "energy_meV_per_magnetic_atom": -16.3}, {"order": "Ag and Co opposed to Cu (spins opposed in none of the Co–Co pairs at 3.14 Å, all of the Ag–Cu pairs at 3.29 Å, all of the Co–Cu pairs at 3.67 Å and all at 3.73 Å)", "energy_meV_per_magnetic_atom": -15.8}, {"order": "parallel spins", "energy_meV_per_magnetic_atom": 0}, {"order": "Ag opposed to Cu and Co (spins opposed in none of the Co–Co pairs at 3.14 Å, all of the Ag–Cu pairs at 3.29 Å, none of the Co–Cu pairs at 3.67 Å and none at 3.73 Å)", "energy_meV_per_magnetic_atom": 2.7}]}, "ground_state": {"method": "r²SCAN+U", "program": "dft", "energy_above_hull_meV_per_atom": 33}, "notes_on_the_results": {"notes": ["By their coarse meshes of k-points, the list's energies can be several meV off.", "Spins are parallel out to 3.39 Å, and opposed in all of the Co–Cu pairs at 3.68 Å and in all at 3.73 Å.", "This is the lowest state found from 18 collinear starts. The list's distances and energies, per Ag or Cu or Co atom, are from rougher runs with fewer k-points, on the structure relaxed from parallel spins. With the two compared states relaxed and with the full k-points, this state lies 33 meV per Ag or Cu or Co atom below parallel spins. The list leaves out further states, from −15.6 up.", "The electrons with a U may settle in several states, and this is the lowest that a search found in this cell.", "The ground state's Fermi level lies about 0.3 eV below a gap of about 0.3 eV, with 1 hole between them for every 12 atoms. It is a half-metal, with its gap in the minority spin.", "The crystal comes out as a metal with its U, which suits insulators: a U favours moments, and an order of charges or orbitals that would open a gap can be missed."]}}